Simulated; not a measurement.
{"formula": "Ta4AlC3", "space_group": "P6_3/mmc", "property": "the optical frequencies, with the atoms that move in each", "method": {"name": "lattice dynamics at Γ, starting from the crystal as relaxed in revPBE", "program": "our DFT code", "run_in": "revPBE", "as_run": ["Our DFT code calculated the vibrations at Γ by perturbation theory in revPBE, for the relaxed crystal."], "in_general": "The harmonic frequencies at the zone centre of the primitive cell are calculated in the ground state's own method and magnetic order, for a metal or an insulator. They leave out the longitudinal shift, anharmonicity and the rest of the zone, so they can't show that a crystal is stable. Against 15 or more crystals' measurements, r²SCAN's and HSE06's highest frequency was typically 2 or 3% off, more if soft. Our DFT code gives the force constants, or VASP the forces on displaced atoms, from which our own scripts take them. The scripts impose the crystal's symmetry and the acoustic sum rule, and find the modes.", "caveats": ["Two forms have this group. This is β, with some Ta in trigonal prisms of C, and α is calculated apart."]}, "notes": ["Our DFT code calculated the vibrations at Γ by perturbation theory in revPBE, for the relaxed crystal."], "structure": {"cell": {"a": 3.113, "c": 24.767}, "sites": [["Ta", "4f", "1/3", "2/3", 0.0546], ["Ta", "4f", "1/3", "2/3", 0.659], ["Al", "2c", "1/3", "2/3", 0.25], ["C", "2a", 0, 0, 0], ["C", "4e", 0, 0, 0.1102]], "relaxed_in": "revPBE", "starting_structure": "a calculated one from the Materials Project"}, "values": {"lowest_optical_vibration_at_Γ_in_cm⁻¹": 40, "highest_vibration_at_Γ_without_the_longitudinal_shift_in_cm⁻¹": 696}, "notes_on_the_results": {"notes": ["Optical vibrations at Γ in cm⁻¹, each with the element that has the largest share of its kinetic energy: 40 (×2, 95% Ta), 45 (×2, 92% Ta), 61 (95% Ta), 68 (×2, 97% Ta), 94 (92% Ta), 94 (×2, 95% Ta), 102 (×2, 99% Ta), 123 (×2, 98% Ta), 124 (98% Ta), 126 (×2, 100% Ta), 160 (96% Ta), 176 (99% Ta), 178 (×2, 93% Al), 178 (×2, 93% Al), 198 (99% Ta), 202 (100% Ta), 331 (93% Al), 334 (93% Al), 539 (95% C), 543 (95% C), 544 (×2, 96% C), 544 (×2, 96% C), 610 (×2, 98% C), 610 (×2, 98% C), 622 (×2, 97% C), 622 (×2, 97% C), 632 (98% C), 633 (98% C), 694 (99% C), 696 (99% C).", "Each element's frequency in cm⁻¹, if one of its atoms moved in every primitive cell, all in step, with the other atoms held, as a root mean square over sites and directions: Ta 141, Al 234 and C 596. That leaves out the forces between an atom and its own copies, the nearest 3.1 Å away, so an atom that moved alone could be far faster. The root mean square of all the frequencies at Γ, with the three acoustic ones as zero, is 387 cm⁻¹."]}, "run_times": {"this_calculation": ["Our DFT code, revPBE DFPT Γ-point phonons with their ground state (16 atoms, 512 k-points): 3.3 min on 16 vCPUs (Intel Xeon)."]}}